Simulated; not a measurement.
{"formula": "LaNi5", "space_group": "P6/mmm", "property": "the elastic constants, and the bulk, shear and Young's moduli", "method": {"name": "small strains, starting from the crystal as relaxed in RPBE", "program": "our DFT code", "run_in": "RPBE", "as_run": ["Our DFT code strained the relaxed crystal, in RPBE."], "in_general": "The cell is strained slightly along each independent direction, its atoms are relaxed, and the elastic constants are read from the stresses, in the ground state's own method and magnetic order. The moduli are Hill's means for a dense polycrystal at 0 K. They say how a perfect crystal gives at first, and nothing of when it yields or breaks. Our DFT code, VASP or ABINIT gives the forces and stresses, and our own scripts fit the constants to them. Outside our DFT code they also relax the atoms, and they correct VASP's stress for its cutoff."}, "notes": ["Our DFT code strained the relaxed crystal, in RPBE."], "values": {"bulk_modulus_in_GPa": 123, "shear_modulus_in_GPa": 55, "Young's_modulus_in_GPa": 143}, "structure": {"cell": {"a": 5.053, "c": 4.023}, "sites": [["La", "1a", 0, 0, 0], ["Ni", "2c", "1/3", "2/3", 0], ["Ni", "3g", 0.5, 0, 0.5]], "relaxed_in": "RPBE", "starting_structure": "a measured one from the Crystallography Open Database"}, "notes_on_the_results": {"notes": ["Elastic constants in GPa (atoms relaxed under strains of about 2%, x along a and y in the plane of a and b): C₁₁ = 185, C₁₂ = 95.9, C₁₃ = 77.1, C₃₃ = 238, C₄₄ = 57.9.", "A polycrystal, by Hill's mean: bulk modulus 123 GPa, shear modulus 54.8 GPa, Young's modulus 143 GPa, Poisson's ratio 0.31."]}, "run_times": {"this_calculation": ["Our DFT code, RPBE relaxation in a fixed cell for the elastic constants, 5 runs (6 atoms, 3,332 k-points, spin-polarised): from 10 s (1 step) to 4.3 min (3 steps) on 16 vCPUs, summing to 6.8 min."]}}